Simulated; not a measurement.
{"formula": "Na2BiInS4", "space_group": "P2/m", "property": "refractive index and optical absorption", "method": {"name": "r²SCAN with spin–orbit coupling, by independent particles, with the shift that would give HSE06's gap without the coupling, and without excitons, local fields or phonons", "program": "dft", "known_error": "In our tests it missed 15 measured gaps of compounds of Tl, Pb or Bi by 0.4 eV on average, mostly too low, and eight refractive indices were 4% too high."}, "notes": ["Each transition is smeared by 0.1 eV, which limits how well an onset is placed.", "The onsets share the error of HSE06's gap. In our tests on 150 semiconductors to which it gave 1 to 4 eV, HSE06 missed the measured gap by 0.3 eV on average, and was up to about 1 eV too narrow in ionic ones."], "caution": "The crystal's structure or ground state is in some doubt; see the notes after the results.", "structure": {"cell": {"a": 6.843, "b": 3.931, "c": 7.07, "beta": 108.7}, "sites": [["Na", "1a", 0, 0, 0], ["Na", "1e", 0.5, 0.5, 0], ["Bi", "1f", 0, 0.5, 0.5], ["In", "1g", 0.5, 0, 0.5], ["S", "2m", 0.2602, 0, 0.7335], ["S", "2n", 0.2728, 0.5, 0.2759]], "relaxed_in": "r²SCAN", "starting_structure": "a calculated one from the Alexandria database"}, "values": {"refractive_index_at_long_wavelengths": 2.69, "electronic_permittivity": 7.24, "refractive_index_at_589_nm": 3.04, "refractive_index_at_589_nm_by_polarisation": {"nearly perpendicular to the ab plane": 2.79, "along b": 3.13, "at 4° from a": 3.17}, "birefringence_at_long_wavelengths": 0.231, "birefringence_at_589_nm": 0.381, "abbe_number": null, "onset_of_direct_absorption_at_1_per_μm_eV": 2.37, "onset_above_band_gap_eV": 0.51, "onset_of_direct_absorption_at_10_per_μm_eV": 2.69, "direct_absorption_at_589_nm_per_μm": 0, "efficiency_of_an_ideal_solar_cell_0.5_μm_thick_by_direct_absorption_percent": 11.0}, "ground_state": {"method": "r²SCAN", "program": "dft", "energy_above_hull_meV_per_atom": 18, "magnetic_order": "none"}, "notes_on_the_results": {"notes": ["Every transition is moved up by 0.40 eV, which without the coupling would make the least direct gap 2.71 eV, as in HSE06. The coupling narrows r²SCAN's least direct gap by 0.36 eV, to 1.95 eV, which the shift makes 2.35 eV. It narrows r²SCAN's band gap by 0.03 eV, and the same change turns the 1.89 eV in HSE06 into 1.86 eV.", "Some polarisation reaches 1 per μm at 2.35 eV, and at 2.52 eV all of them do, a spread of 0.17 eV. The first polarisation lies nearly perpendicular to the bc plane and the last at 7° from c, 88° apart.", "Up to 9 eV, the mean ε₂, smoothed by 0.1 eV, has a peak of 11 at 5.1 eV.", "The mean index rises by 0.4815 from 656 to 486 nm, for an Abbe number of 4.2, which doesn't count, since the crystal absorbs at or near those wavelengths.", "Sunlight (AM1.5G) offers 18.0 mA/cm² above the band gap of 1.86 eV, of which a film 500 nm thick on a mirror, with no reflection at its front, absorbs 7.8 by direct transitions. With only the radiative loss of a perfect absorber with that gap, a film's efficiency would be 11.0%. With so indirect a gap a real film also absorbs with a phonon's help, as silicon does, and could be far more efficient.", "Without the coupling, by the same functional and shift, absorption would reach 1 per μm at 2.74 eV, which is 0.85 eV above its band gap of 1.89 eV; the spread between polarisations would be 0.25 eV; the index at 589 nm would be 2.85; a film's efficiency would be 5.1%.", "The remaining notes are on the crystal's structure and ground state.", "Spin–orbit coupling narrows the gap in r²SCAN little, if at all. In our tests on such compounds of Pb, Bi or Po, that gap was typically 20 to 30% narrower than HSE06's, which may itself be too wide."]}, "run_times": {"this_property": ["r²SCAN single point (8 atoms, 54 k-points): 9 s on 4 vCPUs (Intel Xeon).", "HSE06 single point with band energies (8 atoms, 54 k-points, bands at 6 k-points): 15 s on 16 vCPUs (Intel Xeon).", "r²SCAN+SOC single point with band energies (8 atoms, 54 k-points, with a search for the band edges over many further k-points): 7 s on 16 vCPUs (Intel Xeon).", "r²SCAN+SOC single point with independent-particle optics (8 atoms, 96 k-points, 2,592-point k-mesh for the optics, 140 bands): 6.6 min on 16 vCPUs (Intel Xeon).", "r²SCAN single point with independent-particle optics (8 atoms, 96 k-points, 2,592-point k-mesh for the optics, 70 bands): 73 s on 16 vCPUs (Intel Xeon).", "r²SCAN single point with independent-particle optics (8 atoms, 96 k-points, 24-point k-mesh for the optics, 70 bands, k·p interpolation between the k-points): 15 s on 4 vCPUs (AMD EPYC).", "Together these used 2.2 vCPU-hours."]}}